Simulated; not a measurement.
{"formula": "MgGa2", "space_group": "P6_3/mmc", "property": "Seebeck coefficient against doping and temperature", "of": {"carriers": "electrons"}, "method": {"name": "Boltzmann equation at a constant relaxation time, on HSE06's bands with spin–orbit coupling, as our own script fitted them to its levels and r²SCAN's", "program": "The DFT code and BoltzTraP2 26.3.1", "known_error": "In our tests on five undoped semimetals at 300 K, it had the wrong sign in two, and missed the measured coefficients by 8 to 79 μV/K, while it gave another, Fe₂VAl, a false gap of about 1 eV. In later tests with the DFT code on ScAs and WSi₂, whose bands overlap by over 1 eV, it had the right signs, and missed their small coefficients by up to 7 μV/K. Our only test on a doped crystal whose bands overlap by over 0.1 eV in r²SCAN was Cu₃SbSe₄, which is really a semiconductor, and there it missed measured coefficients by up to 370 μV/K."}, "notes": ["Each mass is that of one parabolic band with as many electrons and the same conductivity or Seebeck coefficient. Those are of the electrons alone, and count the undoped crystal's own among them.", "The values without an axis are for grains of all orientations side by side.", "While one sign of carrier conducts, the coefficient depends on how the relaxation time changes with energy, and not on its length. The second set of values has scattering in proportion to the density of states, which in doped crystals missed measurements by more, nearly always falling short, and sometimes had the wrong sign. Among undoped semimetals it had the measured sign in CoSi, NbP, NbAs, TaAs and ScAs, but on r²SCAN's bands not in Fe₂VAl.", "Doping only moves the Fermi level in the static crystal's bands, which is crude at 10²¹ per cm³. Phonon drag and polarons are left out, and whether the crystal can be so doped or so heated isn't calculated."], "caution": "Some of these results are doubtful; see the notes after them.", "values": {"seebeck_coefficient_microvolt_per_K": null}, "structure": {"cell": {"a": 4.283, "c": 6.937}, "sites": [["Mg", "2b", 0, 0, 0.25], ["Ga", "4f", "1/3", "2/3", 0.0533]], "relaxed_in": "r²SCAN", "starting_structure": "a measured one from the Crystallography Open Database"}, "ground_state": {"method": "r²SCAN", "program": "dft", "energy_above_hull_meV_per_atom": 0, "magnetic_order": "none"}, "notes_on_the_results": {"notes": ["The interpolation misses further points by about 17 meV, which is more than our check allows. So the figures are only a guide, and aren't counted as this crystal's values.", "The bands are r²SCAN's, corrected by a fit to HSE06's own levels at 54 k-points. Near the edges the fit misses a point that is left out of it by about 7 meV, on average.", "The bands have an overlap of 1.91 eV, against an overlap of 1.67 eV in r²SCAN with spin–orbit coupling. A narrow gap or an overlap can change much with the method, and these results with it.", "Within 0.3 eV of their bottom, the conduction bands have minima at K (2 valleys), at M (3 valleys, 0.03 eV higher) and at a point near k = (0.37, 0, 0.35) (12 valleys, 0.26 eV higher). Here k is in the reciprocal axes of the conventional cell. Valleys with a barrier of under 15 meV between them count as one.", "BoltzTraP2 interpolated the bands from 761 k-points that symmetry leaves distinct, and misses further points in and around the overlap by about 17 meV.", "If the real crystal has a gap, even HSE06 may leave it too narrow or closed, since the structure was relaxed without one, which can move the bonds that set it.", "The undoped crystal's own electrons and holes change the coefficient by 10 μV/K or more up to 10²¹ per cm³ at 300 K, up to 10²¹ at 600 K and up to 10²¹ at 900 K, and the second set's often at heavier doping and lower temperature too. Those values hang on the overlap, and on giving electrons and holes the same relaxation time.", "The undoped values hang on the overlap, and the coefficient above all on the assumption that electrons and holes have the same relaxation time.", "The highest power factor is sought among the dopings of 10¹⁷ to 10²¹ per cm³ that give the coefficient the carriers' own sign, and leave the Fermi level within 0.5 eV of the overlap. At 300, 600 and 900 K its coefficient is under 100 μV/K in size, so the carriers' own conduction of heat would leave a poor thermoelectric."]}, "run_times": {"this_property": ["r²SCAN+SOC single point with band energies, 10 runs (6 atoms, 600 k-points): from 8 s (bands at 48 k-points) to 16 s (bands at 124 k-points) on 16 vCPUs (AMD EPYC), summing to 2.1 min.", "Gaussian-process model of a hybrid's correction to the bands, 4 runs: 1 to 2 s each on 4 vCPUs (Intel Xeon), summing to 6 s.", "HSE06+SOC single point with band energies, 3 runs (6 atoms, 75 k-points, light settings): from 3.5 min (bands at 13 k-points) to 5.3 min (bands at 18 k-points) on 16 vCPUs (AMD EPYC), summing to 13 min.", "BoltzTraP2, band interpolation and Boltzmann transport (6 atoms, 11 bands, 761 irreducible k-points): 54 s on 4 vCPUs (Intel Xeon).", "BoltzTraP2, band interpolation and search for valleys (6 atoms, 11 bands, 761 irreducible k-points): 47 s on 4 vCPUs (Intel Xeon).", "Together these used 4.1 vCPU-hours."]}}